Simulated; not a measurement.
{"formula": "Hf4CoCuP2", "space_group": "Pm", "property": "magnetic ground state among collinear orders", "method": {"name": "r²SCAN", "program": "dft", "known_error": "On metals of V to Ni other than oxides and halides in our tests, it told rightly whether a magnet has a net moment or is an antiferromagnet in 82 of 96, made strong magnets' net moments 14% too large on average, and gave moments to 13 of 22 that have no magnetic order. Its competing phases and elements may have used any of our builds. Put on one zero, their energies agreed within 0.13 meV per atom in nine of ten, but about one magnetic run in fifty ended in another state."}, "notes": ["The moments are spins alone, and a site's is that within a sphere whose radius is about 0.4 of its atom's shortest bond.", "A label such as Hf2 counts that element's sites, in the structure's order.", "The values with spin–orbit coupling rest on a further run, with no atom moved and the spins started along c. All the others leave it out.", "r²SCAN puts the magnetic metals Cr, Fe and Co too low in energy beside many of their compounds, so one that has been made can seem unstable, most of all where that element is among its competing phases.", "Plain r²SCAN's moments in the antiferromagnetic metals that we tested were about right where the measured ones are large, but 1 to 2 μB too high where those are about 2 μB or less. Plain r²SCAN also gives moments, small or large, to many metals that have no magnetic order."], "caution": "Some of these results are doubtful; see the notes after them.", "values": {"magnetic_order": "antiferromagnetic", "kind_of_order_is_decided_in_this_method": true, "net_moment_μB_per_formula_unit": 0.0, "site_moments_μB": {"Hf2": [0.05, -0.05], "Co": [0.63, -0.63]}, "with_spin_orbit": {"sizes_of_spin_moments_μB": {"Co": 0.61}}, "without_it_on_the_same_k_points": {"sizes_of_spin_moments_μB": {"Co": 0.63}}, "list_of_orders": [{"order": "spins opposed in all of the Co–Co pairs at 3.58 Å and half at 7.44 Å", "energy_meV_per_magnetic_atom": -4.3}, {"order": "the ground state's order (spins opposed in all of the Co–Co pairs at 3.58 Å and none at 7.44 Å)", "energy_meV_per_magnetic_atom": -3.6}, {"order": "spins opposed in all of the Co–Co pairs at 3.58 Å and all at 7.44 Å", "energy_meV_per_magnetic_atom": -3.0}, {"order": "no moments", "energy_meV_per_magnetic_atom": 0}]}, "structure": {"cell": {"a": 5.171, "b": 3.579, "c": 7.445, "beta": 109.33}, "sites": [["Hf", "1a", 0, 0, 0], ["Hf", "1a", 0.4993, 0, 0.4857], ["Hf", "1b", 0.0597, 0.5, 0.6299], ["Hf", "1b", 0.5702, 0.5, 0.1463], ["Co", "1a", 0.9222, 0, 0.3613], ["Cu", "1b", 0.6422, 0.5, 0.7778], ["P", "1a", 0.4188, 0, 0.8588], ["P", "1b", 0.1413, 0.5, 0.2772]], "relaxed_in": "r²SCAN", "starting_structure": "a calculated one from the Open Quantum Materials Database"}, "ground_state": {"method": "r²SCAN", "program": "dft", "energy_above_hull_meV_per_atom": 16}, "notes_on_the_results": {"notes": ["By their coarse meshes of k-points, the list's energies can be several meV off.", "Spins are opposed in all of the Co–Co pairs at 3.58 Å and in all at 5.17 Å. The spins form alternating (110) layers, 2.9 Å apart. DFT often gives a metal weak moments that the real one lacks, so this one's may not be real.", "This is the lowest state found from 11 collinear starts. The list's distances and energies, per Co, are from rougher runs with fewer k-points, on the structure relaxed from parallel spins. With the two compared states relaxed and with the full k-points, this state lies 5.8 meV per Co below the state without moments. The order that is lowest in the list ends 1.0 meV per Co above this one."]}}